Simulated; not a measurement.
{"formula": "BaPdNp2S4", "space_group": "Cmcm", "property": "refractive index and optical absorption", "method": {"name": "r²SCAN by independent particles, moved to HSE06's gap, without excitons, local fields, phonons or spin–orbit coupling", "program": "dft", "known_error": "In our test on PbTe, whose gap spin–orbit coupling nearly closes, this method falsely made it a solar cell of 28% efficiency."}, "notes": ["Spin–orbit coupling, which is left out, splits a partly filled f shell, and may change the gap and this spectrum markedly.", "The onsets share the error of HSE06's gap. We have no test on such magnets, and in our tests on four magnetic dioxides of actinides HSE06 missed the measured gap by 0.3 eV on average.", "Coordinates of k are in the reciprocal axes of the conventional cell.", "The remaining notes are on the crystal's structure and ground state.", "A partly filled 5f shell has several states in r²SCAN, and a calculation can end in one that is up to 0.1 eV per atom above the lowest, with another gap and another ranking of the magnetic orders.", "The ground state's moments on neptunium are the spins alone, without the orbital moments that spin–orbit coupling brings. The real moments on neptunium, and their order, may be quite different, or they may vanish.", "r²SCAN puts the filled 5f levels of neptunium too high and the empty ones too low, so the real gap may be much wider than r²SCAN's.", "With spin–orbit coupling a gap in r²SCAN is usually too narrow, so it needn't be nearer the real one than the gap without.", "r²SCAN can choose the wrong magnetic order, or give one to a crystal that really has none."], "caution": "Some of these results are doubtful; see the notes after them.", "structure": {"cell": {"a": 4.106, "b": 13.703, "c": 13.914}, "sites": [["Ba", "4c", 0, 0.1124, 0.25], ["Pd", "4c", 0, 0.8431, 0.25], ["Np", "8f", 0, 0.367, 0.0672], ["S", "4a", 0, 0, 0], ["S", "4c", 0, 0.4469, 0.25], ["S", "8f", 0, 0.2691, 0.6112]], "relaxed_in": "r²SCAN", "starting_structure": "a calculated one from the Alexandria database"}, "values": {"refractive_index_at_long_wavelengths": 2.95, "electronic_permittivity": 8.69, "refractive_index_at_589_nm": 3.08, "refractive_index_at_589_nm_by_polarisation": {"along a": 3.14, "along b": 3.0, "along c": 3.1}, "birefringence_at_long_wavelengths": 0.2, "birefringence_at_589_nm": 0.142, "abbe_number": null, "onset_of_direct_absorption_at_1_per_μm_eV": 0.98, "onset_above_band_gap_eV": 0.28, "onset_of_direct_absorption_at_10_per_μm_eV": 2.06, "direct_absorption_at_589_nm_per_μm": 13, "efficiency_of_an_ideal_solar_cell_0.5_μm_thick_by_direct_absorption_percent": 18.7}, "ground_state": {"method": "r²SCAN", "program": "dft", "energy_above_hull_meV_per_atom": 0, "magnetic_order": "antiferromagnetic"}, "notes_on_the_results": {"notes": ["Spin–orbit coupling takes much of r²SCAN's gap, so this spectrum, which lacks it, may be far from the real one.", "Every transition is moved up by 0.70 eV, which makes the least direct gap 0.98 eV, as in HSE06. The band gap in HSE06 is 0.69 eV, and without phonons nothing is absorbed between the two.", "The transition across r²SCAN's least direct gap, at the zone-boundary point k = (0, 1, 0.5), is weak: its Kane energy 2|p|²/m is 0.19 eV, as a mean over polarisations (0.00 along a, 0.54 along b and 0.04 along c). The first transition at that point whose mean Kane energy is 1 eV or more lies 2.78 eV higher.", "Some polarisation reaches 1 per μm at 0.98 eV, and at 1.18 eV all of them do, a spread of 0.20 eV. By axis, it is first reached at 1.17 eV along a, 0.98 eV along b and 1.18 eV along c.", "Up to 8 eV, the mean ε₂, smoothed by 0.1 eV, has peaks of 2.3 at 1.1 eV and 6.6 at 4.5 eV.", "Light of 589 nm lies above the direct gap, so the index there is the real part of a complex one, which we haven't tested and which can change fast with the wavelength. The mean index rises by 0.0344 from 656 to 486 nm, for an Abbe number of 59.7, which doesn't count, since the crystal absorbs at or near those wavelengths.", "Sunlight (AM1.5G) offers 60.8 mA/cm² above the band gap of 0.69 eV, of which a film 500 nm thick on a mirror, with no reflection at its front, absorbs 49.2 by direct transitions. With only the radiative loss of a perfect absorber with that gap, a film's efficiency would be 18.7%. That is as uncertain as the absorption near the edge.", "The shift exceeds the gap that it corrects, so the strength of the absorption near the edge is uncertain. Where that absorption is strong, the index is uncertain too, even at long wavelengths. In a magnet one shift for all transitions is crude, and those within an ion's own shell, which colour many such crystals, are missing. With Np, spin–orbit coupling could lower the edge by anything from almost nothing to about 1.2 eV, and no value from this spectrum is corrected for that. If p, d or f levels of Np form a band edge, spin–orbit coupling mixes them, which can brighten a weak or forbidden transition, though not one that parity forbids, and can shrink the spread between polarisations. r²SCAN misplaces the f levels of Np, so the transitions from or to them are unreliable."]}, "run_times": {"this_property": ["HSE06 single point with band energies, with its SCF unconverged, 2 runs (16 atoms, 24 k-points, bands at 4 k-points, spin-polarised): 2.8 to 4.8 min each on 16 vCPUs (Intel Xeon).", "PBEsol+U single point, 2 runs (16 atoms, 12 k-points, spin-polarised): 67 s to 3.3 min each on 4 vCPUs (Intel Xeon).", "PBEsol+U search for the lowest filling of the orbitals (16 atoms, 12 k-points, spin-polarised, light settings): 4.0 min on 4 vCPUs (Intel Xeon).", "HSE06 single point with band energies, 2 runs (16 atoms, 24 k-points, spin-polarised): 11 min (bands at 4 k-points) and 15 min (bands at 7 k-points) on 16 vCPUs (Intel Xeon).", "r²SCAN single point with independent-particle optics, 2 runs (16 atoms, 96 k-points, spin-polarised): 1.9 min (1 k-point for the optics, 89 empty bands) and 12 min (140 empty bands, k·p interpolation between the k-points) on 16 vCPUs.", "Together these used 13 vCPU-hours."]}}